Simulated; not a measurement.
{"formula": "La2Al3Ge", "space_group": "Pmm2", "property": "optical response and colour of a metal", "method": {"name": "r²SCAN", "program": "dft", "known_error": "In our tests on 21 metals, its reflectance near 633 nm missed the measured one by 4 percentage points in the median, but by 19 to 28 in copper, TiN and AuAl₂, and in an earlier test by 38 in VN."}, "notes": ["The spectrum is that of independent particles, without local fields or spin–orbit coupling. The free electrons' damping isn't calculated, but taken as 0.1 eV. The transitions between bands are smeared by 0.1 eV, and their lifetimes, which would smooth peaks and dips, are left out.", "A reflectance is a flat surface's at normal incidence, and the colour is that of its mirror reflection in daylight. They and ε are means over polarisations. The film is free-standing and has that mean ε, and the sunlight is AM1.5G. The sphere is far smaller than the wavelength, and a value for a range is a mean over photon energy. The dip is the lowest clear local minimum from 390 to 750 nm, and its place is only rough.", "r²SCAN misplaces the f levels of La, so the transitions from or to them are unreliable.", "The lowest plasmon is taken as the first energy at which ε₁ rises through zero with an ε₂ under 2, or under 5 if that zero is sharp. The strongest peak of energy loss can lie far higher. Over 8 eV ε₁ often grazes zero, so the plasmon can be many eV wide, and another zero could have counted. Its energy hasn't been tested against measurement."], "caution": "The crystal's structure or ground state is in some doubt; see the notes after the results.", "structure": {"cell": {"a": 4.371, "b": 4.468, "c": 7.57}, "sites": [["La", "1a", 0, 0, 0], ["La", "1c", 0.5, 0, 0.4888], ["Al", "1b", 0, 0.5, 0.3279], ["Al", "1b", 0, 0.5, 0.6637], ["Al", "1d", 0.5, 0.5, 0.8292], ["Ge", "1d", 0.5, 0.5, 0.1592]], "relaxed_in": "r²SCAN", "starting_structure": "a calculated one from the Alexandria database"}, "values": {"unscreened_plasma_energy_of_free_electrons_eV": 3.17, "least_unscreened_plasma_energy_over_polarisations_eV": 2.78, "polarisation_of_plasmon_and_onset": "along a", "lowest_plasmon_eV": 13.13, "interband_onset_eV": null, "reflectance_percent": {"450 nm": 45, "550 nm": 46, "633 nm": 52, "650 nm": 54}, "permittivity_at_633_nm": {"ε1": -0.95, "ε2": 17}, "dip_in_reflectance": {"wavelength_nm": 490, "reflectance_percent": 44}, "interband_ε2": {"0.5 eV": 14, "0.75 eV": 7.9, "1 eV": 16, "1.25 eV": 31, "1.5 eV": 32, "2 eV": 16, "3 eV": 15, "5 eV": 8.8}, "plasmonic_quality_−ε1/ε2_at_633_nm": 0.06, "colour_CIELAB": {"L*": 74, "a*": 4, "b*": 1, "C*": 4}, "sunlight_absorbed_by_an_opaque_piece_percent": 48, "daylight_through_a_10_nm_film_percent": 30, "width_of_hyperbolic_range_eV": 0.0, "absorption_of_a_small_sphere_in_water_um2_per_um3": {"400 to 700 nm": 15, "700 to 1350 nm": 4.0}, "mean_interband_ε2_from_800_to_2500_nm": 20}, "ground_state": {"method": "r²SCAN", "program": "dft", "energy_above_hull_meV_per_atom": 2, "magnetic_order": "none"}, "notes_on_the_results": {"notes": ["The free electrons' plasma energy is 3.17 eV (3.6 along a, 2.8 along b and 3.1 along c). The plasmon is given for light polarised along a, where the crystal conducts best. That polarisation's ε₁ first rises through zero at 0.68 eV, but with an ε₂ of 9.9 that is too damped to count as a plasmon. The lowest zero that is sharp, or has little loss, is the plasmon at 13.13 eV.", "Up to 8 eV, the mean ε₂ of the transitions between bands has a local peak of 34 at 1.4 eV. For light polarised along a, the ε₂ of the transitions between bands is already over 1 at 0.3 eV, the lowest energy that is looked at, so no onset is given. A clear window, in which it stays under 1 just above the plasmon, is looked for only where the plasmon lies under 5 eV.", "At 633 nm, by axis, ε is 0.57 + 18i along a, −1.9 + 16i along b and −1.5 + 16i along c.", "The absorption of a small sphere of it in water has no strong, clear peak between 0.5 and 5 eV, but rises to 59 μm² per μm³ by 5 eV. The sphere's plasmon needs ε₁ near −3.5 and a small ε₂.", "From 2.90 eV to 4.73 eV, ε₁ is negative for one polarisation and positive for another, and that is the widest of several such stretches. But to count as hyperbolic it has to be larger in size than ε₂ in both, and no such range is 0.05 eV wide. Within that stretch it comes nearest at 3.37 eV, where ε is −3.8 + 16i along a, 2.6 + 11i along b and −2.6 + 15i along c.", "The remaining notes are on the crystal's structure and ground state.", "Learned potentials relaxed some other structures of this formula and put them higher, and DFT didn't calculate them, so one may still be lower."]}, "run_times": {"this_property": ["r²SCAN single point with independent-particle optics (6 atoms, 392 k-points, 196-point k-mesh for the optics, 89 bands, k·p interpolation between the k-points): 65 s on 4 vCPUs (AMD EPYC)."]}}